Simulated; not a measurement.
{"subject": "A step of wet etching: the Si–N bond of Si(OH)₃–NH₂, attacked in water by H₃PO₄, with 6 further water molecules", "context": "The cluster is a free molecule that stands for one site of silicon nitride, with no lattice to hold it. The etchant is met in hot phosphoric acid. Clusters and etchants are crossed systematically, so this needn't be a workable etch, and one step's rate isn't a film's etch rate.", "cluster_smiles": "O[Si:1](O)(O)[NH2:2]", "etchant_smiles": "[OH:3]P(O)(O)=O", "numbered_atoms": "1 is the centre, 2 leaves it, and 3 or an atom like it attacks. Protons on N, O, S and halogens are free to move, so the names are of the starting forms.", "total_charge": 0, "method": {"search": "A learned potential (OrbMol-v2), with a correction for the solvent that we fitted to DFT, searched at random for the complexes, intermediates and saddles, with protons passing directly or by way of the other molecules. It kept only paths on which the named etchant breaks the named bond, though a water may bind the centre too, and which leave the cluster's other bonds whole. So an attack by another of the molecules, on another bond or on a capping group may be faster. Most of that search ran on a quicker network that we taught to copy the potential, which then refined the lowest. All structures are closed shells, so no path by way of radicals, or of the solid's own electrons and holes, was searched.", "structures_and_vibrations": "B3LYP-D4 in PySCF, in a C-PCM continuum of water with SMD's radii (but at least 2 Å for metals), then converged the lowest candidates, followed each saddle downhill to both its ends by relaxations in short steps, and gave the vibrations, by differences of its forces. Its basis is def2-SVP on H to F, and def2-TZVP on heavier atoms without the main groups' f functions, with diffuse functions on N, chalcogens and halogens. Every structure, vibration and energy here is from DFT or beyond. ", "energies": "Final energies are single points by PySCF, in the def2-TZVPD basis with density fitting, in SMD's continuum of water at 25 °C, with SMD18's radii for Br and I and at least 2 Å for each metal. Elements past Kr have def2's scalar-relativistic core potentials, and there is no other relativity, no spin–orbit coupling and no counterpoise correction. The second continuum is C-PCM, with 1.2 times the van der Waals radii (1.32 Å for H, and at least 2.4 Å for metals) and no surface tensions. The values in a vacuum are on the same structures. There most ions with two or more negative charges don't bind their last electrons, which only the basis holds in. CCSD(T) is a composite estimate of its basis limit in a vacuum, with ωB97M-V's solvation energy added: Hartree–Fock in quadruple zeta, MP2's correlation extrapolated from triple and quadruple zeta (both by PySCF), and Psi4's DLPNO-CCSD(T) less its local MP2 in triple zeta, with its normal cut-offs, but for a tight one on pairs and looser ones on triples. The bases are jun-cc-pV(n+d)Z for H, B to F and Al to Cl, cc-pwCVnZ for the d block, and aug-cc-pwCVnZ less its highest diffuse shell for the heavier p block, with core potentials from Cu on. The d block's outer cores and the heavier p block's d shells are correlated, and other cores are frozen. On 14 small reactions of ours, the local approximation was 0.014 eV (0.6% of their mean size) from canonical CCSD(T) on average, and at most 0.04 eV (3%), and bound every complex a little too weakly.", "charges_and_bond_orders": "Charges, Wiberg's bond orders (both in intrinsic atomic orbitals) and frontier levels are ωB97M-V's in SMD. Atoms are numbered by their lines in that point's own structure, and angles are in degrees.", "free_energies": "A free energy adds to each method's energy the zero-point and thermal terms of a rigid rotor and harmonic oscillator, with Grimme's free-rotor entropy for soft modes, at 1 mol/L. Each state is the lowest arrangement that was found for it, with no symmetry number or entropy of conformers, so values are for one bond. Changes of conformer and of hydrogen bonds, the moves of protons away from an intermediate's centre or within the reactants' and products' complexes, and a metal's uptake of water are all taken to be fast.", "barriers_and_rates": "The barrier is the largest rise in free energy along the path, from the separate reactants, their complex, or any intermediate that is reached before that rise's top. B3LYP-D4, with estimated thermal terms, judges which minima off the path are so reached. But where such a minimum seemed deep enough to raise the barrier, and its way in lay within about 30 kJ/mol of that top, ωB97M-V at 25 °C settles it for all methods. Every method's barrier is along the path that is lowest by ωB97M-V, which needn't be its own lowest. Rates are Eyring's, with no tunnelling or recrossing. The continuum is that of pure water at 25 °C at every temperature, which is a rough stand-in for a hot or concentrated bath, and its own entropy is counted in the energy. Bringing molecules together costs a gas's entropy here, so a barrier from the separate reactants probably grows too fast with temperature, by roughly 15 kJ/mol in 100 K, and these rates give no reliable activation energy."}, "known_errors": "These calculations missed their check against measurements, in every method. On 31 measured rates of molecules in water, ωB97M-V's barriers are 13 kJ/mol (17%) off on average, which is over a hundredfold in rate. It orders 49 of 53 clearly different pairs of molecules' rates rightly, but its differences are about as far off as the measured ones are large. Against 19 etch rates of Si, Ge and their compounds, each taken as one site's barrier, it's 27 kJ/mol (30%) off, and orders only 16 of 21 clear pairs rightly, so it doesn't predict selectivities. Its 22 activation energies are 30 kJ/mol (51%) too low on average. No molecule tested an oxidation, fluoride's attack on Si, or any bond of Si or Ge but Si–O, and nothing tested HfO₂, ZrO₂, a low-k film or any III–V compound but AlN. For Si–N bonds, ωB97M-V's barriers are 38 kJ/mol (40%) too low on average against six etch rates of silicon nitride, and they wrongly make it faster than silica in dilute HF. In our own tests, three new searches in place of the one, with an earlier and less thorough way of following them up, moved 102 barriers by 4 kJ/mol (6%) on average, 13 of them by over 10, and by at most 26. Converging and vibrating the structures again in a triple-zeta basis on every atom moved 21 smaller cases' barriers by 1.2 kJ/mol (1.4%) on average, and by at most 4. The forces leave out the grid's response. Adding it, on a finer grid, moved 34 structures' free energies by 0.3 kJ/mol on average (0.4% of a typical barrier), and by at most 3.", "separate_reactants": {"about": "The zero of every level is the cluster alone at 1 mol/L, and the etchant together with its waters at 1 mol/L, each in the continuum.", "cluster": {"centre": "Si2", "centre's_charge": 1.91, "centre's_neighbours": [{"atoms": "Si2–N1", "group": "NH₂, which leaves", "length_ang": 1.694, "bond_order": 0.83, "charge": -1.07, "hydrogen_bonds_accepted": 0}, {"atoms": "Si2–O3", "group": "OH", "length_ang": 1.649, "bond_order": 0.73, "charge": -0.92, "hydrogen_bonds_accepted": 0, "angle_from_the_leaving_atom": 118}, {"atoms": "Si2–O4", "group": "OH", "length_ang": 1.646, "bond_order": 0.74, "charge": -0.92, "hydrogen_bonds_accepted": 0, "angle_from_the_leaving_atom": 104}, {"atoms": "Si2–O5", "group": "OH", "length_ang": 1.644, "bond_order": 0.73, "charge": -0.92, "hydrogen_bonds_accepted": 0, "angle_from_the_leaving_atom": 111}], "highest_filled_eV": -10.012, "lowest_empty_eV": 0.642}, "etchant_with_its_waters": {"molecules": "H₃PO₄ + 6 H₂O", "highest_filled_eV": -11.023}}, "mechanism": "associative: the centre takes a new group, and the bond breaks afterwards", "lowest_path_found": [{"point": "the reactants' complex", "molecules": "SiH₆NO₃⁺ + H₂PO₄⁻ + 6 H₂O", "free_energy_at_25_C_kJ_per_mol": {"ωB97M-V": -3.9, "PBE0-D3(BJ)": -13.0, "r²SCAN-D4": -13.8, "LC-ωPBE-D3(BJ)": -5.3, "ωB97M-V in C-PCM": 0.8}, "energy_without_thermal_terms_by_ωB97M-V_kJ_per_mol": -80.7, "centre": "Si2", "centre's_charge": 1.94, "centre's_neighbours": [{"atoms": "Si2–N5", "group": "NH₃, which leaves", "length_ang": 1.821, "bond_order": 0.54, "charge": -0.83, "hydrogen_bonds_accepted": 0}, {"atoms": "Si2–O1", "group": "OH", "length_ang": 1.616, "bond_order": 0.81, "charge": -0.93, "hydrogen_bonds_accepted": 0, "angle_from_the_leaving_atom": 106}, {"atoms": "Si2–O3", "group": "OH", "length_ang": 1.618, "bond_order": 0.78, "charge": -0.91, "hydrogen_bonds_accepted": 1, "angle_from_the_leaving_atom": 106}, {"atoms": "Si2–O4", "group": "OH", "length_ang": 1.608, "bond_order": 0.83, "charge": -0.93, "hydrogen_bonds_accepted": 0, "angle_from_the_leaving_atom": 108}]}, {"point": "saddle 1", "what": "Between the two ends of its descents, Si2–O10 forms.", "unstable_mode_per_cm": "27i", "that_mode_mostly_changes": ["Si2–O10"], "free_energy_at_25_C_kJ_per_mol": {"ωB97M-V": -1.0, "PBE0-D3(BJ)": -1.2, "r²SCAN-D4": -6.9, "LC-ωPBE-D3(BJ)": 0.1, "ωB97M-V in C-PCM": 5.2}, "energy_without_thermal_terms_by_ωB97M-V_kJ_per_mol": -80.8, "centre": "Si2", "centre's_charge": 1.89, "centre's_neighbours": [{"atoms": "Si2–N5", "group": "NH₃, which leaves", "length_ang": 1.866, "bond_order": 0.5, "charge": -0.78, "hydrogen_bonds_accepted": 0}, {"atoms": "Si2–O1", "group": "OH", "length_ang": 1.621, "bond_order": 0.8, "charge": -0.93, "hydrogen_bonds_accepted": 0, "angle_from_the_leaving_atom": 96}, {"atoms": "Si2–O3", "group": "OH", "length_ang": 1.637, "bond_order": 0.76, "charge": -0.91, "hydrogen_bonds_accepted": 0, "angle_from_the_leaving_atom": 94}, {"atoms": "Si2–O4", "group": "OH", "length_ang": 1.615, "bond_order": 0.8, "charge": -0.94, "hydrogen_bonds_accepted": 0, "angle_from_the_leaving_atom": 99}, {"atoms": "Si2–O10", "group": "O(P)", "length_ang": 2.451, "bond_order": 0.17, "charge": -1.01, "hydrogen_bonds_accepted": 1, "angle_from_the_leaving_atom": 174}]}, {"point": "intermediate 1", "what": "an adduct", "molecules": "SiH₇PNO₇⁻ + H₃O⁺ + 5 H₂O", "free_energy_at_25_C_kJ_per_mol": {"ωB97M-V": -22.5, "PBE0-D3(BJ)": -26.4, "r²SCAN-D4": -33.5, "LC-ωPBE-D3(BJ)": -27.4, "ωB97M-V in C-PCM": -10.6}, "energy_without_thermal_terms_by_ωB97M-V_kJ_per_mol": -108.5, "centre": "Si2", "centre's_charge": 1.85, "centre's_neighbours": [{"atoms": "Si2–N5", "group": "NH₃, which leaves", "length_ang": 1.967, "bond_order": 0.42, "charge": -0.77, "hydrogen_bonds_accepted": 0}, {"atoms": "Si2–O1", "group": "OH", "length_ang": 1.669, "bond_order": 0.71, "charge": -0.92, "hydrogen_bonds_accepted": 0, "angle_from_the_leaving_atom": 86}, {"atoms": "Si2–O3", "group": "OH", "length_ang": 1.664, "bond_order": 0.72, "charge": -0.93, "hydrogen_bonds_accepted": 0, "angle_from_the_leaving_atom": 86}, {"atoms": "Si2–O4", "group": "OH", "length_ang": 1.671, "bond_order": 0.69, "charge": -0.91, "hydrogen_bonds_accepted": 1, "angle_from_the_leaving_atom": 87}, {"atoms": "Si2–O10", "group": "O(P)", "length_ang": 1.784, "bond_order": 0.53, "charge": -0.99, "hydrogen_bonds_accepted": 0, "angle_from_the_leaving_atom": 177}]}, {"point": "saddle 2", "what": "Between the two ends of its descents, Si2–N5 breaks.", "unstable_mode_per_cm": "153i", "that_mode_mostly_changes": ["Si2–N5"], "free_energy_at_25_C_kJ_per_mol": {"ωB97M-V": 4.3, "PBE0-D3(BJ)": 2.2, "r²SCAN-D4": -4.3, "LC-ωPBE-D3(BJ)": 6.2, "ωB97M-V in C-PCM": 12.1}, "energy_without_thermal_terms_by_ωB97M-V_kJ_per_mol": -71.4, "centre": "Si2", "centre's_charge": 1.9, "centre's_neighbours": [{"atoms": "Si2–N5", "group": "NH₃, which leaves", "length_ang": 2.554, "bond_order": 0.17, "charge": -0.82, "hydrogen_bonds_accepted": 0}, {"atoms": "Si2–O1", "group": "OH", "length_ang": 1.646, "bond_order": 0.74, "charge": -0.91, "hydrogen_bonds_accepted": 0, "angle_from_the_leaving_atom": 82}, {"atoms": "Si2–O3", "group": "OH", "length_ang": 1.647, "bond_order": 0.72, "charge": -0.9, "hydrogen_bonds_accepted": 1, "angle_from_the_leaving_atom": 77}, {"atoms": "Si2–O4", "group": "OH", "length_ang": 1.633, "bond_order": 0.77, "charge": -0.94, "hydrogen_bonds_accepted": 0, "angle_from_the_leaving_atom": 78}, {"atoms": "Si2–O10", "group": "O(P)", "length_ang": 1.687, "bond_order": 0.62, "charge": -0.99, "hydrogen_bonds_accepted": 0, "angle_from_the_leaving_atom": 177}]}, {"point": "the products' complex", "molecules": "SiH₄PO₇⁻ + NH₄⁺ + 6 H₂O", "free_energy_at_25_C_kJ_per_mol": {"ωB97M-V": -64.7, "PBE0-D3(BJ)": -67.3, "r²SCAN-D4": -72.6, "LC-ωPBE-D3(BJ)": -65.0, "ωB97M-V in C-PCM": -61.3}, "energy_without_thermal_terms_by_ωB97M-V_kJ_per_mol": -143.9, "centre": "Si2", "centre's_charge": 1.95, "centre's_neighbours": [{"atoms": "Si2–N5", "group": "NH₄, which leaves", "length_ang": 4.189, "bond_order": 0, "charge": -0.61, "hydrogen_bonds_accepted": 0}, {"atoms": "Si2–O1", "group": "OH", "length_ang": 1.615, "bond_order": 0.8, "charge": -0.94, "hydrogen_bonds_accepted": 0}, {"atoms": "Si2–O3", "group": "OH", "length_ang": 1.644, "bond_order": 0.72, "charge": -0.89, "hydrogen_bonds_accepted": 1}, {"atoms": "Si2–O4", "group": "OH", "length_ang": 1.627, "bond_order": 0.78, "charge": -0.92, "hydrogen_bonds_accepted": 1}, {"atoms": "Si2–O10", "group": "O(P)", "length_ang": 1.642, "bond_order": 0.68, "charge": -0.99, "hydrogen_bonds_accepted": 0}]}], "barrier": {"at_25_C_kJ_per_mol": {"ωB97M-V": 26.8, "PBE0-D3(BJ)": 28.6, "r²SCAN-D4": 29.2, "LC-ωPBE-D3(BJ)": 33.6, "ωB97M-V in C-PCM": 22.7}, "range_over_the_methods_kJ_per_mol": 10.9, "that_range_as_percent_of_ωB97M-V's_barrier": 41, "by_ωB97M-V_it_runs": "from intermediate 1 to saddle 2", "its_parts_by_ωB97M-V_kJ_per_mol": {"energy_in_a_vacuum": 54.0, "the_continuum": -16.8, "zero_point_energy": -9.6, "thermal_enthalpy": 0.4, "minus_T_times_entropy": -1.2}, "the_same_rise_by_the_structures'_B3LYP-D4_kJ_per_mol": 16.1}, "rates": [{"celsius": 25, "barrier_by_ωB97M-V_kJ_per_mol": 26.8, "log10_of_the_rate_per_second_with_1_mol_per_L_of_etchant": {"ωB97M-V": 8.1, "PBE0-D3(BJ)": 7.8, "r²SCAN-D4": 7.7, "LC-ωPBE-D3(BJ)": 6.9, "ωB97M-V in C-PCM": 8.8}, "log10_of_the_dilute_rate_constant_from_the_separate_reactants_by_ωB97M-V_L_per_mol_s": "so high that the reactants' meeting would limit it"}, {"celsius": 80, "barrier_by_ωB97M-V_kJ_per_mol": 26.7, "log10_of_the_rate_per_second_with_1_mol_per_L_of_etchant": {"ωB97M-V": 8.9, "PBE0-D3(BJ)": 8.7, "r²SCAN-D4": 8.6, "LC-ωPBE-D3(BJ)": 7.9, "ωB97M-V in C-PCM": 9.4}}, {"celsius": 160, "barrier_by_ωB97M-V_kJ_per_mol": 33.0, "log10_of_the_rate_per_second_with_1_mol_per_L_of_etchant": {"ωB97M-V": 9.0, "PBE0-D3(BJ)": 9.2, "r²SCAN-D4": 9.5, "LC-ωPBE-D3(BJ)": 8.7, "ωB97M-V in C-PCM": 8.0}}], "net_reaction": {"about": "That bond's reaction with the neutral reagent, between separate molecules in the continuum with no explicit water, each at 1 mol/L but for water, which is pure. Against eight measured equilibria, ωB97M-V's net reactions are 28 kJ/mol (109%) too favourable for the four in which HF replaces a borate's OH, and 6 (47%) off on average for the rest.", "smiles": "N[Si](O)(O)O + O=P(O)(O)O >> N + O=P(O)(O)O[Si](O)(O)O", "free_energy_at_25_C_kJ_per_mol": {"ωB97M-V": -37.0, "PBE0-D3(BJ)": -35.3, "r²SCAN-D4": -38.9, "LC-ωPBE-D3(BJ)": -35.6, "CCSD(T)": -39.1, "ωB97M-V in C-PCM": -44.4}, "energy_without_thermal_terms_by_ωB97M-V_kJ_per_mol": -47.6}, "starts_in_the_search": 10161, "doubts": ["Some of these results are doubtful; see the notes after them."], "series": ["Si–NH₂, with NH₂ or OH on the centre, in which what changes is the number of OH groups on the centre", "Si(OH)₃ bound to N, in which what changes is the group that leaves", "M(OH)₃–NH₂, in which what changes is the element M", "Si(OH)₃–NH₂ with each etchant"], "structures_ang": {"the separate cluster": ["N -0.417 1.092 0.897", "Si 0.075 -0.104 -0.197", "O 1.586 -0.743 -0.027", "O -1.065 -1.280 -0.042", "O 0.206 0.508 -1.717", "H -0.840 0.843 1.788", "H 0.068 1.985 0.951", "H 1.810 -1.150 0.822", "H -0.874 -2.156 -0.409", "H -0.549 1.004 -2.066"], "the reactants' complex": ["O -2.919 1.897 -0.209", "Si -1.685 1.195 0.562", "O -0.214 1.752 0.182", "O -1.936 1.245 2.150", "N -1.711 -0.553 0.051", "O 2.563 -2.896 -1.029", "P 1.763 -1.567 -0.617", "O 2.895 -0.704 0.090", "O 0.665 -1.886 0.365", "O 1.336 -0.947 -1.922", "O 0.074 0.391 3.612", "O 0.304 -2.271 3.006", "O -1.241 -0.785 -2.761", "O -2.604 1.610 -2.842", "O 1.974 1.196 1.689", "O 0.919 1.690 -2.143", "H -1.507 -1.559 -3.279", "H 0.178 1.770 -0.754", "H -1.195 0.925 2.758", "H -2.499 -1.069 0.460", "H -0.825 -1.070 0.296", "H 2.856 -3.435 -0.275", "H 2.573 1.952 1.794", "H -2.877 1.867 -1.210", "H 0.840 0.736 3.105", "H 0.131 -0.589 3.475", "H 1.079 -2.685 3.414", "H 0.531 -2.181 2.046", "H -0.286 -0.919 -2.528", "H 2.563 0.017 0.708", "H -2.040 2.306 -3.212", "H -2.073 0.781 -2.919", "H 1.750 2.189 -2.118", "H 1.211 1.525 1.152", "H 1.181 0.732 -2.113", "H -1.777 -0.662 -0.984"], "saddle 1": ["O -2.075 -2.021 0.121", "Si -2.337 -0.477 -0.297", "O -2.276 -0.044 -1.874", "O -2.120 0.680 0.809", "N -4.201 -0.560 -0.247", "O 1.676 -1.936 -1.810", "P 1.093 -1.434 -0.424", "O 2.372 -0.877 0.330", "O 0.516 -2.641 0.278", "O 0.088 -0.314 -0.618", "O -0.377 0.402 2.741", "O 0.140 -2.305 2.969", "O 1.822 3.374 0.119", "O 0.918 1.841 -1.947", "O 2.065 1.285 1.785", "O 2.565 0.073 -3.270", "H 1.459 2.907 -0.675", "H -1.379 0.041 -2.234", "H -1.412 0.575 1.521", "H -4.638 0.346 -0.454", "H -4.544 -0.845 0.679", "H 2.055 -1.197 -2.384", "H 2.785 1.450 2.414", "H -1.139 -2.351 0.204", "H 0.495 0.757 2.452", "H -0.221 -0.565 2.868", "H 0.286 -2.499 2.010", "H -0.647 -2.816 3.212", "H 1.120 3.980 0.401", "H 2.240 -0.052 0.894", "H 0.549 1.070 -1.432", "H 0.180 2.184 -2.474", "H 3.491 0.289 -3.079", "H 1.999 2.099 1.212", "H 2.039 0.812 -2.877", "H -4.585 -1.232 -0.923"], "intermediate 1": ["O 1.282 0.620 2.657", "Si 1.294 0.261 1.027", "O 1.059 -1.294 0.486", "O 1.866 1.398 -0.056", "N 3.172 -0.256 1.294", "O -1.554 1.154 -1.377", "P -1.603 0.373 -0.072", "O -2.900 0.875 0.686", "O -1.620 -1.139 -0.247", "O -0.410 0.761 0.858", "O 2.283 0.422 -2.564", "O -2.082 -2.561 2.031", "O -0.180 0.126 -3.237", "O -3.222 -0.294 3.016", "O -0.928 -2.246 -2.594", "O 0.184 3.237 -1.161", "H -0.156 3.909 -0.552", "H 0.139 -1.483 0.203", "H 1.226 2.088 -0.368", "H 3.738 0.520 1.649", "H 3.611 -0.567 0.422", "H 2.239 0.792 -1.645", "H -3.034 0.464 1.601", "H 0.424 0.935 2.977", "H 2.752 1.087 -3.092", "H 0.811 0.258 -3.001", "H -1.885 -2.105 1.174", "H -1.214 -2.778 2.404", "H -0.738 0.598 -2.498", "H -0.396 -0.865 -3.094", "H -2.787 -1.160 2.800", "H -2.667 0.109 3.701", "H -0.207 -2.874 -2.431", "H -1.214 -1.929 -1.694", "H -0.553 2.586 -1.266", "H 3.268 -1.025 1.963"], "saddle 2": ["O 0.954 1.420 2.617", "Si 0.810 0.597 1.199", "O 0.669 -1.041 1.298", "O 1.681 1.109 -0.084", "N 3.176 -0.137 1.817", "O -1.930 2.202 -1.102", "P -1.980 1.054 -0.138", "O -3.247 1.266 0.793", "O -2.040 -0.335 -0.764", "O -0.762 1.111 0.864", "O 1.464 -2.358 -0.944", "O -1.800 -2.143 1.195", "O 0.625 0.612 -3.832", "O -3.492 -0.579 2.667", "O -0.371 -1.276 -2.401", "O 0.508 2.605 -2.018", "H -0.445 2.569 -1.713", "H -0.240 -1.437 1.331", "H 1.241 1.690 -0.754", "H 3.888 0.597 1.859", "H 3.432 -0.745 1.037", "H 2.356 -2.084 -1.210", "H -3.356 0.582 1.526", "H 1.801 1.314 3.070", "H 1.296 -1.907 -0.079", "H 1.548 0.430 -4.069", "H -1.869 -3.082 0.967", "H -1.995 -1.628 0.368", "H 0.653 1.410 -3.243", "H 0.040 -0.527 -2.971", "H -2.902 -1.267 2.277", "H -3.058 -0.307 3.491", "H 0.381 -1.704 -1.854", "H -1.047 -0.850 -1.732", "H 0.736 3.539 -2.132", "H 3.274 -0.698 2.667"], "the products' complex": ["O 0.425 1.472 -2.236", "Si -0.225 1.803 -0.795", "O 0.463 3.146 -0.143", "O -1.838 1.957 -0.947", "N 2.689 -1.162 -0.283", "O 0.778 -1.276 1.746", "P -0.174 -0.113 1.642", "O -1.643 -0.423 1.720", "O 0.138 0.990 2.739", "O 0.171 0.603 0.254", "O 0.092 -3.631 0.563", "O -2.843 -0.890 -0.731", "O 2.111 2.592 2.039", "O 1.072 -1.072 -2.607", "O -0.936 -2.590 -1.785", "O -3.146 1.861 1.394", "H -2.712 -0.004 -1.114", "H 0.276 4.022 -0.514", "H -2.382 2.029 -0.113", "H 3.331 -1.961 -0.259", "H 2.013 -1.222 0.518", "H 0.945 1.565 2.556", "H -0.571 -3.009 -0.968", "H 0.655 0.523 -2.453", "H 0.351 -2.796 1.029", "H 0.923 -4.110 0.424", "H -1.642 -1.983 -1.456", "H -2.466 -0.797 0.177", "H 2.247 3.338 2.644", "H 1.638 2.967 1.263", "H 1.378 -1.369 -3.477", "H 3.232 -0.296 -0.206", "H -4.087 1.656 1.285", "H 0.298 -1.664 -2.358", "H -2.717 1.003 1.634", "H 2.159 -1.159 -1.184"]}, "notes_on_the_results": {"doubts": ["For saddle 1: the surface is so flat that the vibrations don't confirm it as a saddle."]}, "run_times": ["search by a learned potential (OrbMol-v2) plus a model of solvation (36 atoms): 1,091 s on 32 vCPUs (AMD EPYC).", "convergence of saddles, with the descents to their ends, by B3LYP-D4 in C-PCM water, in PySCF, 2 runs (36 atoms): 1,155 to 1,277 s each on 16 vCPUs (AMD EPYC).", "relaxation of the lowest candidates by B3LYP-D4 in C-PCM water, in PySCF, 4 runs (36 atoms): 54 to 752 s each on 16 vCPUs (AMD EPYC).", "vibrations by B3LYP-D4 in C-PCM water, in PySCF, 5 runs (36 atoms): 1,328 to 2,065 s each on 32 vCPUs (AMD EPYC, Intel Xeon).", "def2-TZVPD single points in PySCF, in four functionals in SMD water, and in ωB97M-V also in C-PCM and a vacuum, 6 runs (36 atoms): 1,175 to 1,474 s each on 8 vCPUs (AMD EPYC, Intel Xeon).", "search by a learned potential (OrbMol-v2) plus a model of solvation, 3 runs (4 to 10 atoms): 14 to 237 s each on 4 vCPUs (AMD EPYC).", "relaxation of the lowest candidates by B3LYP-D4 in C-PCM water, in PySCF, 3 runs (4 to 10 atoms): 19 to 100 s each on 4 vCPUs (AMD EPYC, Intel Xeon).", "vibrations by B3LYP-D4 in C-PCM water, in PySCF, 3 runs (4 to 10 atoms): 12 to 106 s each on 4 vCPUs (AMD EPYC).", "search by a learned potential (OrbMol-v2) plus a model of solvation, 4 runs (14 to 26 atoms): 189 to 1,265 s each on 16 vCPUs (AMD EPYC).", "relaxation of the lowest candidates by B3LYP-D4 in C-PCM water, in PySCF, 3 runs (14 to 26 atoms): 173 to 778 s each on 8 vCPUs (AMD EPYC, Intel Xeon).", "vibrations by B3LYP-D4 in C-PCM water, in PySCF, 3 runs (14 to 26 atoms): 196 to 778 s each on 16 vCPUs (AMD EPYC, Intel Xeon).", "def2-TZVPD single points in PySCF, in four functionals in SMD water, and in ωB97M-V also in C-PCM and a vacuum, 6 runs (4 to 26 atoms): 14 to 909 s each on 4 vCPUs (AMD EPYC)."]}